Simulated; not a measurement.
{"series": "Reduction of Ce(IV) with 2 × L, at a net charge of +2, to Ce(III), with no proton", "what_changes": "the ligand L", "about": "These values are gathered from the members' own records, and the series may have further members that aren't given here. A pair of members is compared in the methods that have both. The methods disagree on it if two put it in opposite orders, each by more than any stated margin, and it's otherwise too close to tell if one is within that margin. Signs are counted likewise. A percentage is null where the mean size is within the margin. Agreement between methods doesn't show that they're right.", "quantities": [{"quantity": "standard potential against the hydrogen electrode, in V, with no outer waters", "methods_and_checks": ["Single points in def2-TZVPD and SMD water, with any CCSD(T) in a local approximation (DLPNO) and near its basis limit, on B3LYP-D4's structures and vibrations of the lowest forms that a learned potential proposed, at 25 °C. Each species' form was chosen by ωB97M-V, allowing for outer waters, and so needn't be its lowest without them, or in another method. Against 76 potentials that were measured, or follow from measured constants, ωB97M-V's values with no outer waters were 0.47 V off on average (83% of their mean size), with a mean error of +0.43. The other methods' average misses were: PBE0-D3(BJ) 0.36, r²SCAN-D4 0.27, LC-ωPBE-D3(BJ) 0.44, CCSD(T) 0.29 (on 12). Between like-charged cases that differ only in the ion or the ligand, the 104 changes were off by 29% of their measured mean size, and 99% of the 83 of 0.2 V or more had the right sign. Within one oxidation state, the 46 changes were off by 18% of their measured mean size, and 100% of the 35 of 0.2 V or more had the right sign. The check of ωB97M-V, whose marks were 0.3 V, 50% and 85%, was missed."], "members": [{"member": "chloride", "note": "[CeCl₂(H₂O)₆]²⁺ + H₂O + e⁻ ⇌ [CeCl₂(H₂O)₇]⁺.", "ωB97M-V": 2.33, "PBE0-D3(BJ)": 2.02, "r²SCAN-D4": 1.09, "LC-ωPBE-D3(BJ)": 2.54}, {"member": "fluoride", "note": "[CeF₂(H₂O)₇]²⁺ + e⁻ ⇌ [CeF₂(H₂O)₆]⁺ + H₂O.", "ωB97M-V": 1.83, "PBE0-D3(BJ)": 1.76, "r²SCAN-D4": 0.77, "LC-ωPBE-D3(BJ)": 2.18}, {"member": "peroxide", "note": "[Ce(HO₂)₂(H₂O)₅]²⁺ + e⁻ ⇌ [Ce(HO₂)₂(H₂O)₅]⁺.", "ωB97M-V": 1.24, "PBE0-D3(BJ)": 1.0, "r²SCAN-D4": 0.06, "LC-ωPBE-D3(BJ)": 1.39}], "agreement": {"margin": 0.05, "all methods": {"on_each_member's_sign": {"agree": 3, "disagree": 0}, "on_each_pair's_order": {"agree": 3, "disagree": 0}}, "PBE0-D3(BJ) against ωB97M-V": {"on_each_member's_sign": {"agree": 3, "disagree": 0}, "on_each_pair's_order": {"agree": 3, "disagree": 0}, "mean_difference": -0.207, "mean_absolute_difference_as_percent_of_the_mean_size": 11.5, "mean_absolute_difference_in_changes_between_members_as_percent_of_their_mean_size": 22.0}, "r²SCAN-D4 against ωB97M-V": {"on_each_member's_sign": {"agree": 3, "disagree": 0}, "on_each_pair's_order": {"agree": 3, "disagree": 0}, "mean_difference": -1.16, "mean_absolute_difference_as_percent_of_the_mean_size": 64.4, "mean_absolute_difference_in_changes_between_members_as_percent_of_their_mean_size": 16.5}, "LC-ωPBE-D3(BJ) against ωB97M-V": {"on_each_member's_sign": {"agree": 3, "disagree": 0}, "on_each_pair's_order": {"agree": 3, "disagree": 0}, "mean_difference": 0.237, "mean_absolute_difference_as_percent_of_the_mean_size": 13.1, "mean_absolute_difference_in_changes_between_members_as_percent_of_their_mean_size": 18.3}}}, {"quantity": "standard potential against the hydrogen electrode, in V, with 12 outer waters", "methods_and_checks": ["Single points in def2-TZVPD and SMD water, with any CCSD(T) in a local approximation (DLPNO) and near its basis limit, on B3LYP-D4's structures and vibrations of the lowest forms that a learned potential proposed, at 25 °C. Any CCSD(T) has ωB97M-V's outer waters. All methods share their arrangements, which scatter by about 6 kJ/mol a solute, so small differences between members may be chance. Against 76 potentials that were measured, or follow from measured constants, ωB97M-V's values with 12 outer waters were 0.20 V off on average (34% of their mean size), with a mean error of +0.12. The other methods' average misses were: PBE0-D3(BJ) 0.19, r²SCAN-D4 0.31, CCSD(T) 0.08 (on 12). Between like-charged cases that differ only in the ion or the ligand, the 104 changes were off by 35% of their measured mean size, and 96% of the 83 of 0.2 V or more had the right sign. Within one oxidation state, the 46 changes were off by 14% of their measured mean size, and 100% of the 35 of 0.2 V or more had the right sign. The check of ωB97M-V, whose marks were 0.3 V, 50% and 85%, was passed."], "members": [{"member": "fluoride", "note": "[CeF₂(H₂O)₆]²⁺ + e⁻ ⇌ [CeF₂(H₂O)₆]⁺.", "ωB97M-V": 1.69, "PBE0-D3(BJ)": 1.72, "r²SCAN-D4": 0.76}, {"member": "peroxide", "note": "[Ce(HO₂)₂(H₂O)₅]²⁺ + e⁻ ⇌ [Ce(HO₂)₂(H₂O)₅]⁺.", "ωB97M-V": 1.12, "PBE0-D3(BJ)": 1.1, "r²SCAN-D4": 0.13}], "agreement": {"margin": 0.05, "all methods": {"on_each_member's_sign": {"agree": 2, "disagree": 0}, "on_each_pair's_order": {"agree": 1, "disagree": 0}}, "PBE0-D3(BJ) against ωB97M-V": {"on_each_member's_sign": {"agree": 2, "disagree": 0}, "on_each_pair's_order": {"agree": 1, "disagree": 0}, "mean_difference": 0.005, "mean_absolute_difference_as_percent_of_the_mean_size": 1.8, "mean_absolute_difference_in_changes_between_members_as_percent_of_their_mean_size": 8.8}, "r²SCAN-D4 against ωB97M-V": {"on_each_member's_sign": {"agree": 2, "disagree": 0}, "on_each_pair's_order": {"agree": 1, "disagree": 0}, "mean_difference": -0.96, "mean_absolute_difference_as_percent_of_the_mean_size": 68.3, "mean_absolute_difference_in_changes_between_members_as_percent_of_their_mean_size": 10.5}}}]}